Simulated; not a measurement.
{"formula": "La4MgFe", "space_group": "F-43m", "property": "electric field gradients and quadrupole couplings", "method": {"name": "r²SCAN", "program": "dft", "known_error": "In our tests on 74 crystals, none a known magnet or with a U, 83 quadrupole couplings lay typically 10% from the measured ones, but small ones can be far off, and in four salts with nearly degenerate d orbitals Fe's Mössbauer splittings were mostly 1.6 to 3 times too large."}, "notes": ["The gradients are for atoms at rest. Vzz is the tensor's principal value of largest size. A coupling is the size of eQVzz/h, for the isotope's tabulated quadrupole moment Q (Stone, IAEA, INDC(NDS)-0833, 2021). A site's number counts its element's sites in the structure's order.", "The remaining notes are on the crystal's structure and ground state.", "r²SCAN puts the magnetic metals Cr, Fe and Co too low in energy beside many of their compounds, so one that has been made can seem unstable, most of all where that element is among its competing phases.", "r²SCAN can give a metal moments that are too large, or that the real one lacks, and can choose the wrong order."], "caution": "Some of these results are doubtful; see the notes after them.", "values": {"sites": {"La1": {"Vzz_1e21_V_per_m2": -7.39, "asymmetry": 0.24, "Vzz_axis": "along ⟨111⟩", "isotope": "139La", "quadrupole_coupling_size_MHz": 36.8, "highest_NQR_line_MHz": 7.84}, "La2": {"Vzz_1e21_V_per_m2": -2.37, "asymmetry": 0.01, "Vzz_axis": "along ⟨110⟩ (towards a neighbouring Mg)", "isotope": "139La", "quadrupole_coupling_size_MHz": 11.8, "highest_NQR_line_MHz": 2.53}, "La3": {"Vzz_1e21_V_per_m2": 7.36, "asymmetry": 0.76, "isotope": "139La", "quadrupole_coupling_size_MHz": 36.7, "highest_NQR_line_MHz": 7.38}, "Mg": {"Vzz_1e21_V_per_m2": -0.17, "asymmetry": 0.66, "isotope": "25Mg", "quadrupole_coupling_size_MHz": 0.833, "highest_NQR_line_MHz": 0.233}, "Fe": {"Vzz_1e21_V_per_m2": 1.12, "asymmetry": 0.36}}}, "structure": {"cell": {"a": 14.371}, "sites": [["La", "16e", 0.0956, 0.0956, 0.0956], ["La", "24f", 0.3087, 0, 0], ["La", "24g", 0.5614, 0.25, 0.25], ["Mg", "16e", 0.3272, 0.3272, 0.3272], ["Fe", "16e", 0.8858, 0.8858, 0.8858]], "relaxed_in": "r²SCAN", "starting_structure": "a guess, made by putting other elements into another crystal's structure, and relaxing or resizing it with learned potentials"}, "ground_state": {"method": "r²SCAN", "program": "dft", "energy_above_hull_meV_per_atom": 101, "magnetic_order": "antiferromagnetic"}, "notes_on_the_results": {"notes": ["At Mg and Fe, a coarser mesh of k-points may change the gradient by up to a quarter, or by 0.04 × 10²¹ V/m² where it is small.", "The gradients are those of the magnetic state, whose order, uneven filling of the orbitals or slight distortion can give a site a gradient or an asymmetry that the structure's symmetry forbids. Where it makes a site's atoms differ, the largest is given. Vzz runs from −2.37 to −1.85 at La2 and from −6.91 to +7.36 at La3. An NQR line leaves out the hyperfine field of that order, which would split it.", "The remaining notes are on the crystal's structure and ground state.", "In its magnetic order, a distortion strains the crystal by up to 0.2% and shifts atoms by up to 0.04 Å, which is averaged out in the structure that is given."]}, "run_times": {"this_property": ["r²SCAN single point with electric field gradients, 2 runs (24 atoms, spin-polarised): 5.1 min (5×5×5 k-mesh) and 5.5 min (7×7×7 k-mesh) on 16 vCPUs."]}}